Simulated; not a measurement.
{"formula": "MnWO4", "space_group": "P2/c", "property": "phonon spectrum", "method": {"name": "harmonic phonons by finite displacements in r²SCAN+U", "program": "The DFT code for the forces and phonopy 4.13 for the interpolation, with our own scripts for the force constants and sums", "known_error": "In our tests of r²SCAN on magnetic insulators, mostly with a U, the highest optical frequency at Γ, without any longitudinal shift, was typically 1% from the measured one and at worst 35% (17 crystals), and the entropy, which lacks the spins' part, up to 22% too low (4)."}, "notes": ["The force constants are from frozen waves at 10 distinct wavevectors, on a superlattice that is at least 13 Å across.", "The LO–TO splitting is from Born charges and ε∞ found by perturbation theory with PBEsol+U, on the crystal as relaxed in PBEsol+U, with a U of 3.9 eV on Mn and 6.2 eV on W, so the longitudinal modes and the highest frequency are less sure than the rest.", "The optical frequencies at Γ are without the shift of the longitudinal modes.", "The sums over the modes are given whether or not the crystal survives to each temperature, and leave out anharmonicity, thermal expansion and the spins' part.", "An instability between the calculated wavevectors could be missed, as could a weak one to a uniform strain.", "The Debye temperature is that of a Debye spectrum with the same mean frequency, and can lie far from the usual one, which rests on the sound waves.", "The dispersion's lines are in the reciprocal axes of the conventional cell, and run from Γ up to the wave that doubles the primitive cell. A point with * is interpolated, which is least sure for the lowest branches, and can make a real mode imaginary. At ζ = 0 the longitudinal modes have their shift for that direction.", "Wavevectors q are in the reciprocal axes of the conventional cell.", "The values leave out spin–orbit coupling.", "The remaining notes are on the crystal's structure and ground state.", "In our tests on oxides of divalent Mn or Ni, the gap in r²SCAN with a U was mostly too narrow, by up to 1.8 eV.", "r²SCAN+U can choose the wrong magnetic order, or give one to a crystal that really has none."], "values": {"has_imaginary_modes": false, "highest_frequency_cm-1": 883, "optical_frequencies_at_gamma_cm-1": [90, 131, 150, 164, 169, 172, 182, 197, 209, 242, 264, 270, 279, 285, 297, 311, 332, 341, 362, 401, 418, 443, 488, 506, 544, 547, 657, 662, 694, 755, 766, 850, 872], "highest_longitudinal_frequency_at_gamma_cm-1": 882, "frequencies_at_zone_boundary_cm-1": {"q = (0, 1/2, 0)": [47, 66, 75, 107, 126, 162, 162, 171, 172, 181, 203, 211, 253, 258, 273, 274, 288, 292, 332, 332, 372, 388, 396, 423, 427, 494, 514, 549, 552, 665, 699, 740, 752, 761, 869, 883], "q = (1/2, 0, 0)": [71, 75, 84, 127, 139, 143, 178, 181, 182, 189, 213, 216, 232, 248, 252, 271, 277, 279, 315, 322, 350, 390, 407, 420, 444, 446, 511, 549, 599, 660, 675, 677, 747, 854, 858, 876], "q = (1/2, 1/2, 0)": [73, 83, 92, 104, 146, 152, 171, 172, 193, 197, 214, 220, 234, 249, 251, 256, 260, 315, 321, 333, 360, 379, 393, 419, 445, 460, 500, 554, 613, 670, 673, 675, 757, 847, 850, 869], "q = (1/2, 0, 1/2)": [87, 87, 93, 93, 142, 142, 163, 163, 200, 200, 212, 212, 226, 226, 281, 281, 292, 292, 330, 330, 359, 359, 417, 417, 439, 439, 539, 539, 619, 619, 695, 695, 796, 796, 863, 863], "q = (0, 0, 1/2)": [87, 87, 108, 108, 130, 130, 175, 175, 186, 186, 221, 221, 230, 230, 254, 254, 304, 304, 337, 337, 354, 354, 408, 408, 453, 453, 532, 532, 656, 656, 692, 692, 793, 793, 862, 862], "q = (0, 1/2, 1/2)": [88, 88, 116, 116, 140, 140, 176, 176, 191, 191, 209, 209, 241, 241, 254, 254, 297, 297, 340, 340, 369, 369, 406, 406, 455, 455, 529, 529, 635, 635, 691, 691, 779, 779, 871, 871], "q = (1/2, 1/2, 1/2)": [90, 90, 105, 105, 135, 135, 141, 141, 210, 210, 223, 223, 230, 230, 285, 285, 306, 306, 315, 315, 367, 367, 399, 399, 463, 463, 528, 528, 611, 611, 710, 710, 785, 785, 862, 862]}, "dispersion_cm-1": {"(ζ, 0, 0)": {"ζ = 0": [0, 0, 0, 90, 131, 159, 164, 169, 172, 182, 209, 219, 244, 264, 279, 281, 297, 311, 316, 332, 341, 361, 401, 418, 460, 488, 506, 544, 566, 657, 662, 694, 766, 850, 861, 872], "ζ = 1/4*": [42, 49, 86, 93, 131, 151, 172, 176, 179, 196, 198, 211, 243, 261, 269, 280, 286, 294, 302, 336, 346, 378, 402, 421, 452, 467, 510, 546, 583, 659, 671, 686, 756, 853, 856, 875], "ζ = 1/2": [71, 75, 84, 127, 139, 143, 178, 181, 182, 189, 213, 216, 232, 248, 252, 271, 277, 279, 315, 322, 350, 390, 407, 420, 444, 446, 511, 549, 599, 660, 675, 677, 747, 854, 858, 876]}, "(0, ζ, 0)": {"ζ = 0": [0, 0, 0, 90, 131, 150, 164, 169, 182, 196, 197, 209, 242, 264, 270, 279, 285, 297, 314, 332, 361, 372, 401, 435, 443, 506, 524, 544, 547, 662, 694, 738, 755, 766, 872, 882], "ζ = 1/4*": [23, 41, 67, 86, 138, 143, 166, 172, 188, 189, 197, 208, 246, 265, 266, 283, 293, 294, 300, 354, 356, 382, 397, 430, 434, 501, 519, 547, 550, 664, 696, 739, 752, 764, 872, 881], "ζ = 1/2": [47, 66, 75, 107, 126, 162, 162, 171, 172, 181, 203, 211, 253, 258, 273, 274, 288, 292, 332, 332, 372, 388, 396, 423, 427, 494, 514, 549, 552, 665, 699, 740, 752, 761, 869, 883]}, "(0, 0, ζ)": {"ζ = 0": [0, 0, 0, 90, 131, 151, 164, 169, 172, 182, 198, 209, 250, 264, 279, 284, 297, 311, 332, 341, 362, 362, 401, 418, 445, 488, 506, 544, 657, 662, 681, 694, 766, 809, 850, 872], "ζ = 1/4*": [48, 50, 96, 111, 131, 136, 148, 173, 179, 182, 211, 219, 242, 260, 263, 265, 291, 317, 331, 340, 357, 365, 397, 415, 447, 472, 515, 542, 650, 674, 677, 694, 776, 805, 855, 868], "ζ = 1/2": [87, 87, 108, 108, 130, 130, 175, 175, 186, 186, 221, 221, 230, 230, 254, 254, 304, 304, 337, 337, 354, 354, 408, 408, 453, 453, 532, 532, 656, 656, 692, 692, 793, 793, 862, 862]}}, "density_of_states": {"bin_width_cm-1": 50, "percent_of_modes": [1, 8, 8, 11, 11, 10, 8, 7, 6, 3, 5, 1, 3, 6, 2, 3, 2, 6]}, "mean_frequency_cm-1": 375, "mean_frequency_by_element_cm-1": {"Mn": 189, "W": 194, "O": 467}, "debye_temperature_of_the_mean_frequency_K": 720, "widest_gap_cm-1": 0, "zero_point_energy_meV_per_atom": 69.8, "vibrational_free_energy_meV_per_atom": {"50 K": 70, "100 K": 68, "200 K": 59, "298 K": 43, "600 K": -43, "1000 K": -211}, "vibrational_entropy_J_per_K_mol_atoms": {"50 K": 1.3, "100 K": 4.8, "200 K": 12.7, "298 K": 19.4, "600 K": 34.1, "1000 K": 46.2}, "isochoric_heat_capacity_J_per_K_mol_atoms": {"50 K": 2.8, "100 K": 7.9, "200 K": 14.9, "298 K": 18.7, "600 K": 22.9, "1000 K": 24.1}, "isochoric_specific_heat_at_298_K_J_per_g_K": 0.37, "mean_on_site_force_constant_N_per_m": {"Mn": 132, "W": 741, "O": 250}, "rms_displacement_along_one_axis_at_298_K_Å": {"Mn": 0.083, "W": 0.066, "O": 0.084}, "rms_displacement_along_one_axis_at_0_K_Å": {"Mn": 0.043, "W": 0.028, "O": 0.055}, "rms_displacement_by_axis_at_298_K_Å": {"Mn": {"a": 0.078, "b": 0.088, "c": 0.081}, "W": {"a": 0.069, "b": 0.065, "c": 0.062}, "O": {"a": 0.082, "b": 0.086, "c": 0.084}}}, "measured": ["The measured standard entropy is 22.08 J/(K·mol of atoms), at 298.15 K, from a compilation of selected values (assessed by Robie and Hemingway, U.S. Geological Survey Bulletin 2131, 1995).", "The measured highest Raman-active phonon that isn't an LO mode is 885 cm⁻¹, by Raman scattering (quoted by Ruiz-Fuertes et al., arXiv:1107.0160, 2011).", "A measured entropy includes any share of the spins and of the conduction electrons, and what expansion adds, which a value at a fixed volume leaves out.", "A measured frequency includes anharmonicity, which a harmonic one leaves out, and a mode that the measurement doesn't see can lie higher.", "Measured: heat capacity 29.7 cal/(mol K) (298 K).", "Measured: heat capacity 29.4 cal/(mol K) (294 K).", "Measured: highest zone-centre phonon 885 cm⁻¹ (Raman scattering).", "Measured: highest zone-centre phonon 885 cm⁻¹ (wolframite, highest Raman-active mode (Ag); infrared modes not listed, Raman spectroscopy).", "Measured: highest zone-centre phonon 885 cm⁻¹ (wolframite, 298 K, highest Raman-active mode, Ag; infrared modes not listed, Raman spectroscopy).", "Measured: standard entropy 140.6 J/(mol K) (monoclinic, 298 K).", "Measured: standard entropy 132.5 J/(mol K) (298.15 K, evaluated compilation)."], "structure": {"cell": {"a": 4.824, "b": 5.772, "c": 5, "beta": 91.1}, "sites": [["Mn", "2e", 0, 0.1816, 0.25], ["W", "2f", 0.5, 0.6799, 0.25], ["O", "4g", 0.2483, 0.1263, 0.6048], ["O", "4g", 0.2898, 0.3969, 0.0578]], "relaxed_in": "r²SCAN+U (U = 1.7 eV on Mn and 3 eV on W)", "starting_structure": "a measured one from the Crystallography Open Database"}, "ground_state": {"method": "r²SCAN+U", "program": "dft", "energy_above_hull_meV_per_atom": 0, "magnetic_order": "antiferromagnetic"}, "notes_on_the_results": {"notes": ["The zone's boundary is listed only where a wave doubles the cell. The softest mode there has 71% of its kinetic energy on W and 20% on Mn, and moves the atoms mostly along a.", "The spectrum has no gap wider than 6 cm⁻¹.", "The forces are those of its calculated antiferromagnetic order at 0 K."]}, "run_times": {"this_property": ["r²SCAN+U single point, 85 runs (spin-polarised): from 19 s (24 atoms, 64 k-points) to 1.9 min (48 atoms, 32 k-points) on 16 vCPUs (AMD EPYC), summing to 76 min.", "r²SCAN+U single point, 37 runs (96 atoms, 16 k-points, spin-polarised): 79 s to 7.3 min each on 16 vCPUs, summing to 2.0 h.", "PBEsol+U single point, 2 runs (24 atoms, spin-polarised): 18 s (36 k-points) and 46 s (144 k-points) on 4 vCPUs (Intel Xeon 6975P-C).", "PBEsol+U relaxation (24 atoms, 36 k-points, spin-polarised, 7 steps): 66 s on 4 vCPUs (Intel Xeon Platinum 8375C).", "PBEsol+U single point with band energies, 2 runs (24 atoms, 144 k-points, spin-polarised): 17 s (bands at 20 k-points) and 19 s (bands at 94 k-points) on 16 vCPUs (AMD EPYC).", "PBEsol+U single point with band energies (24 atoms, 144 k-points, bands at 35 k-points, spin-polarised): 53 s on 4 vCPUs (Intel Xeon 6975P-C).", "PBEsol+U DFPT permittivity and Born charges with their ground state (24 atoms, 75 k-points, 144-point k-mesh for the field's response in a reduced basis, spin-polarised): 7.5 min on 16 vCPUs (Intel Xeon).", "phonopy, phonon spectrum and thermal properties from given force constants (12 atoms): 4 s on 4 vCPUs (AMD EPYC).", "phonopy, phonon density of states from given force constants (12 atoms): 2 s on 4 vCPUs (AMD EPYC).", "phonopy, phonon dispersion from given force constants (12 atoms): 2 s on 4 vCPUs (AMD EPYC).", "Together these used 54 vCPU-hours."]}}